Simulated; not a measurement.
{"formula": "K2ZnO2", "space_group": "Ibam", "property": "band gap", "method": {"name": "HSE06, without phonons or spin–orbit coupling, but for the values that name the coupling", "program": "dft", "known_error": "In our tests on 31 oxides and halides of Zn, Cd, Ga, In, Ge, Sn or Sb, HSE06's gap was nearly always narrower than the measured one, by 0.55 eV on average."}, "values": {"band_gap_eV": 3.71, "gap_type": "direct", "valence_top_at": "Γ", "conduction_bottom_at": "Γ", "least_direct_gap_eV": 3.71, "band_gap_with_spin_orbit_eV": 3.71}, "structure": {"cell": {"a": 5.952, "b": 10.438, "c": 5.373}, "sites": [["K", "8j", 0.1372, 0.3475, 0], ["Zn", "4a", 0, 0, 0.25], ["O", "8j", 0.1854, 0.0957, 0]], "relaxed_in": "r²SCAN", "starting_structure": "a calculated one from the Materials Project"}, "ground_state": {"method": "r²SCAN", "program": "dft", "energy_above_hull_meV_per_atom": 0, "band_gap_eV": 2.67, "magnetic_order": "none"}, "notes_on_the_results": {"notes": ["Spin–orbit coupling doesn't change the gap in r²SCAN on this structure, and so is taken not to change HSE06's."]}, "run_times": {"this_property": ["HSE06 single point with band energies (10 atoms, 75 k-points, bands at 6 k-points): 12 s on 16 vCPUs (AMD EPYC).", "r²SCAN+SOC single point with band energies (10 atoms, 72 k-points, with a search for the band edges over many further k-points): 10 s on 16 vCPUs (AMD EPYC).", "Together these used 5.9 vCPU-minutes.", "Of these, the runs added for a study of the band edges with spin–orbit coupling (methods run: r²SCAN+SOC) used 2.7 vCPU-minutes.", "A calculation may also rest on runs that weren't added for it."]}}